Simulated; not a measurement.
{"formula": "AuSn", "space_group": "Fddd", "property": "optical response and colour of a metal", "method": {"name": "r²SCAN", "program": "dft", "known_error": "In our tests on 21 metals, its reflectance near 633 nm missed the measured one by 4 percentage points in the median, but by 19 to 28 in copper, TiN and AuAl₂, and in an earlier test by 38 in VN."}, "notes": ["The spectrum is that of independent particles, without local fields or spin–orbit coupling. The free electrons' damping isn't calculated, but taken as 0.1 eV. The transitions between bands are smeared by 0.1 eV, and their lifetimes, which would smooth peaks and dips, are left out.", "A reflectance is a flat surface's at normal incidence, and the colour is that of its mirror reflection in daylight. They and ε are means over polarisations. The film is free-standing and has that mean ε, and the sunlight is AM1.5G. The sphere is far smaller than the wavelength, and a value for a range is a mean over photon energy.", "r²SCAN puts the filled d bands of Au too high, so any transitions from them begin too low, in a true metal by some tenths of an eV.", "The lowest plasmon is taken as the first energy at which ε₁ rises through zero with an ε₂ under 2, or under 5 if that zero is sharp. The strongest peak of energy loss can lie far higher. Over 8 eV ε₁ often grazes zero, so the plasmon can be many eV wide, and another zero could have counted. Its energy hasn't been tested against measurement."], "values": {"unscreened_plasma_energy_of_free_electrons_eV": 8.2, "least_unscreened_plasma_energy_over_polarisations_eV": 7.77, "polarisation_of_plasmon_and_onset": "none, as they are those of the mean ε", "lowest_plasmon_eV": 10.69, "interband_onset_eV": null, "reflectance_percent": {"450 nm": 79, "550 nm": 80, "633 nm": 79, "650 nm": 79}, "permittivity_at_633_nm": {"ε1": -25, "ε2": 21}, "interband_ε2": {"0.5 eV": 110, "0.75 eV": 57, "1 eV": 39, "1.25 eV": 29, "1.5 eV": 23, "2 eV": 20, "3 eV": 7.5, "5 eV": 3.7}, "plasmonic_quality_−ε1/ε2_at_633_nm": 1.2, "colour_CIELAB": {"L*": 92, "a*": 0, "b*": 1, "C*": 1}, "sunlight_absorbed_by_an_opaque_piece_percent": 16, "daylight_through_a_10_nm_film_percent": 18, "width_of_hyperbolic_range_eV": 0.0, "absorption_of_a_small_sphere_in_water_um2_per_um3": {"400 to 700 nm": 9.0, "700 to 1350 nm": 1.8}, "mean_interband_ε2_from_800_to_2500_nm": 45}, "structure": {"origin_choice": 2, "cell": {"a": 7.24, "b": 8.652, "c": 11.459}, "sites": [["Au", "16e", 0.3297, 0.125, 0.125], ["Sn", "16f", 0.125, 0.4118, 0.125]], "relaxed_in": "r²SCAN", "starting_structure": "a calculated one from the Alexandria database"}, "ground_state": {"method": "r²SCAN", "program": "dft", "energy_above_hull_meV_per_atom": 41, "magnetic_order": "none"}, "notes_on_the_results": {"notes": ["The free electrons' plasma energy is 8.20 eV (7.8 along a, 8.5 along b and 8.3 along c). With the transitions between bands, the lowest plasmon lies at 10.69 eV, where the mean ε₁ rises through zero and ε₂, with the free electrons' part, is 1.2.", "The mean ε₂ of the transitions between bands is already over 1 at 0.3 eV, the lowest energy that is looked at, so no onset is given. A clear window, in which it stays under 1 just above the plasmon, is looked for only where the plasmon lies under 5 eV.", "At 633 nm, depending on the polarisation, it reflects 76% along a, 82% along b and 79% along c, a contrast of 5 points by the unrounded values.", "The absorption of a small sphere of it in water has no strong, clear peak between 0.5 and 5 eV, but rises to 142 μm² per μm³ by 5 eV. The sphere's plasmon needs ε₁ near −3.5 and a small ε₂.", "The remaining notes are on the crystal's structure and ground state.", "The crystal lies 41 meV per atom above another structure of this formula, a measured one (COD 1510301) in space group P6_3/mmc."]}, "run_times": {"this_property": ["r²SCAN single point with independent-particle optics (8 atoms, 360 k-points, 51 empty bands): 37 min on 4 vCPUs (AMD EPYC)."]}}